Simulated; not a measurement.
{"formula": "Y2Co3Ru3B4", "space_group": "P2/m", "property": "orbital make-up of the electronic states", "method": {"name": "r²SCAN, with Löwdin's projections of the states", "program": "our DFT code", "known_error": "In our tests on 61 crystals, our DFT code and VASP agreed within 0.05 eV on a centre and 1 point on a share nine times in ten, but another choice of orbitals often changes a share by 10 to 60% of itself, and typically moves a centre by 0.1 eV, or by 0.3 for an early metal's d and 0.7 for a metal's p."}, "notes": ["Our DFT code projects the states on free atoms' orbitals, made orthogonal by Löwdin's method, and our own script averages over energy, so counts and shares are approximate.", "A shell's centre is the mean energy of the middle 80% of its filled states, over all its element's atoms, and its marks are the means around their 10% and 90% points. Its count includes its share of the bonds, so a formally empty shell has one too.", "Energies are from the Fermi level, and states are counted down to −12 eV, or −17 for Y 4d and B 2p. A shell may have gaps between its marks, so its centre is a mean and needn't be a level. Weight in a distant band can pull a mark far out, and the centre too.", "Densities of states are of both spins, and are converged to about 5%, except beside narrow peaks and in dips. Those at the Fermi level are averaged over about 0.1 eV, so beside a steep edge they take in its tail.", "The rest of the states lies in shells that aren't named, such as most elements' outer s, or in no orbital, as between the atoms. Most metals' empty p shells aren't projected on, so their neighbours' counts and shares take in part of that weight.", "The d shell of Y is wide enough to take in part of the neighbours' states, so its weight in the filled states and at the Fermi level can be too high.", "The remaining notes are on the crystal's structure and ground state.", "r²SCAN puts the magnetic metals Cr, Fe and Co too low in energy beside many of their compounds, so one that has been made can seem unstable, most of all where that element is among its competing phases.", "r²SCAN can give a metal moments that are too large, or that the real one lacks, and can choose the wrong order."], "structure": {"cell": {"a": 5.127, "b": 3.012, "c": 9.339, "beta": 92.09}, "sites": [["Y", "2m", 0.2623, 0, 0.2421], ["Co", "1b", 0, 0.5, 0], ["Co", "1e", 0.5, 0.5, 0], ["Co", "1f", 0, 0.5, 0.5], ["Ru", "1h", 0.5, 0.5, 0.5], ["Ru", "2n", 0.2331, 0.5, 0.7552], ["B", "2m", 0.2432, 0, 0.5863], ["B", "2m", 0.2451, 0, 0.9258]], "relaxed_in": "r²SCAN", "starting_structure": "a calculated one, made by putting other elements into a structure from the Materials Project or the Crystallography Open Database and relaxing it with the learned potential PET-OMat"}, "values": {"filled_shells": {"Y 4d": {"electrons_per_atom": 2.1, "centre_eV": -2.58, "lower_mark_eV": -6.6, "upper_mark_eV": -0.6}, "Co 3d": {"electrons_per_atom": 7.8, "centre_eV": -2.1, "lower_mark_eV": -4.4, "upper_mark_eV": -0.6}, "Ru 4d": {"electrons_per_atom": 7.3, "centre_eV": -2.76, "lower_mark_eV": -5.8, "upper_mark_eV": -0.7}, "B 2p": {"electrons_per_atom": 2.5, "centre_eV": -3.88, "lower_mark_eV": -6.2, "upper_mark_eV": -1.4}}, "states_at_the_fermi_level_per_eV_per_atom": 0.45, "mean_states_per_eV_per_atom_in_ranges_from_the_fermi_level": {"−1.5 to 0 eV": 1.04, "−0.3 to 0 eV": 0.58, "0 to 0.3 eV": 0.37, "0 to 1.5 eV": 0.41}, "shares_at_the_fermi_level_percent": {"Co 3d": 34, "Ru 4d": 31, "B 2p": 14, "Y 4d": 13, "the rest": 8}, "states_at_the_fermi_level_per_eV_per_atom_of_its_element": {"Y 4d": 0.34, "Co 3d": 0.6, "Ru 4d": 0.56, "B 2p": 0.19}}, "ground_state": {"method": "r²SCAN", "program": "our DFT code", "energy_above_hull_meV_per_atom": 36, "magnetic_order": "ferrimagnetic"}, "notes_on_the_results": {"notes": ["Within 1.5 eV of the Fermi level the density of states, per eV and atom and averaged over about 0.1 eV, is highest (1.43) at −1.30 eV. Within 1.5 eV of the Fermi level it is lowest (0.31) at +0.55 eV."]}, "run_times": {"this_property": ["Our DFT code, r²SCAN single point with density of states (12 atoms, 336 k-points, 2,002-point k-mesh for the density of states, spin-polarised): 1.7 min on 16 vCPUs (AMD EPYC)."]}}